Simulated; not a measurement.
{"formula": "Na2AgSb", "space_group": "Cmcm", "property": "orbital make-up of the electronic states", "method": {"name": "r²SCAN+rVV10, with Löwdin's projections of the states", "program": "our DFT code", "known_error": "In our tests on 61 crystals, our DFT code and VASP agreed within 0.05 eV on a centre and 1 point on a share nine times in ten, but another choice of orbitals often changes a share by 10 to 60% of itself, and typically moves a centre by 0.1 eV, or by 0.3 for an early metal's d and 0.7 for a metal's p."}, "notes": ["Our DFT code projects the states on free atoms' orbitals, made orthogonal by Löwdin's method, and our own script averages over energy, so counts and shares are approximate.", "A shell's centre is the mean energy of the middle 80% of its filled states, over all its element's atoms, and its marks are the means around their 10% and 90% points. Its count includes its share of the bonds, so a formally empty shell has one too.", "Energies are from the valence-band top, and states are counted down to −12 eV, or −17 for Sb 5s and Sb 5p. A shell may have gaps between its marks, so its centre is a mean and needn't be a level. Weight in a distant band can pull a mark far out, and the centre too.", "The shares of the highest filled and the lowest empty state are means over any states that are degenerate with them. Those within 0.3 eV can differ, since a flatter band nearby can outweigh that state.", "These states are calculated without spin–orbit coupling, which would split Sb 5p.", "The remaining notes are on the crystal's structure and ground state.", "Without spin–orbit coupling, a narrow gap in r²SCAN+rVV10 of a compound of Sb, Te, Hg or Tl can be too wide as well as too narrow."], "caution": "Some of these results are doubtful; see the notes after them.", "values": {"filled_shells": {"Ag 4d": {"electrons_per_atom": 9.9, "centre_eV": -4.35, "lower_mark_eV": -5.0, "upper_mark_eV": -3.5}, "Sb 5s": {"electrons_per_atom": 1.7, "centre_eV": -8.62, "lower_mark_eV": -9.2, "upper_mark_eV": -5.0}, "Sb 5p": {"electrons_per_atom": 4.5, "centre_eV": -1.44, "lower_mark_eV": -3.8, "upper_mark_eV": -0.5}}, "shares_within_0.3_eV_of_the_valence_band_top_percent": {"Sb 5p": 76, "Ag 4d": 12, "the rest": 12}, "shares_within_0.3_eV_of_the_conduction_band_bottom_percent": {"Sb 5p": 4, "Sb 5s": 1, "the rest": 94}, "shares_of_the_highest_filled_state_percent": {"Sb 5p": 91, "Ag 4d": 6, "the rest": 4}, "shares_of_the_lowest_empty_state_percent": {"the rest": 100}}, "structure": {"cell": {"a": 9.162, "b": 7.866, "c": 5.701}, "sites": [["Na", "8g", 0.1776, 0.3509, 0.25], ["Ag", "4a", 0, 0, 0], ["Sb", "4c", 0, 0.7084, 0.25]], "relaxed_in": "r²SCAN+rVV10", "starting_structure": "a measured one from the Crystallography Open Database"}, "ground_state": {"method": "r²SCAN+rVV10", "program": "our DFT code", "energy_above_hull_meV_per_atom": 0, "magnetic_order": "none"}, "notes_on_the_results": {"notes": ["The rest of the states lies in shells that aren't named, such as most elements' outer s, or in no orbital, as between the atoms. At the conduction-band bottom it is so large that the named shells are a poor description. Most metals' empty p shells aren't projected on, so their neighbours' counts and shares take in part of that weight.", "The remaining notes are on the crystal's structure and ground state.", "Learned potentials relaxed some other structures of this formula and put them higher, and DFT didn't calculate them, so one may still be lower."]}, "run_times": {"this_property": ["Our DFT code, r²SCAN+rVV10 single point with density of states (8 atoms, 5×5×5 k-mesh, 10×10×10 k-mesh for the density of states): 15 s on 16 vCPUs (AMD EPYC)."]}}